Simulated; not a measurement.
{"formula": "MnOF2", "space_group": "P2_1/c", "property": "Bader charges", "method": {"name": "r²SCAN+U (U = 1.7 eV on Mn), with Bader's analysis of the density", "program": "our DFT code", "known_error": "In our tests on over 100 crystals, our DFT code's and VASP's mean charges of an element differed by 0.01 e in the median, and by about 0.3 e at most, in perchlorates, where our DFT code's match a calculation with all the electrons."}, "notes": ["A Bader charge is not an oxidation state: in a salt it's usually smaller, and in an alloy it also counts how the atoms share the space.", "Our own script averages the atoms' charges, and gives any maximum of the density on a bond between two like atoms of a non-metal or metalloid to those atoms.", "The remaining notes are on the crystal's structure and ground state.", "A non-collinear magnetic order, of which none was calculated, may be lower.", "In our tests on five chlorides and bromides, the gap in r²SCAN with a U was up to 1.5 eV too narrow. We have tested no fluoride, whose gap may be several eV too narrow.", "r²SCAN+U can choose the wrong magnetic order, or give one to a crystal that really has none."], "caution": "The crystal's structure or ground state is in some doubt; see the notes after the results.", "values": {"mean_charges_e": {"Mn": 1.76, "O": -0.16, "F": -0.8}, "mean_basin_volumes_Å3": {"Mn": 9.4, "O": 13.9, "F": 14.4}}, "structure": {"cell": {"a": 7.687, "b": 4.801, "c": 5.83, "beta": 102.13}, "sites": [["Mn", "4e", 0.1781, 0.0148, 0.3881], ["O", "4e", 0.4457, 0.5958, 1.0032], ["F", "4e", 0.0842, 0.6603, 0.1784], ["F", "4e", 0.2461, 0.1527, 0.0972]], "relaxed_in": "r²SCAN+U (U = 1.7 eV on Mn)", "starting_structure": "a calculated one from the Alexandria database"}, "ground_state": {"method": "r²SCAN+U", "program": "our DFT code", "energy_above_hull_meV_per_atom": 124, "magnetic_order": "ferromagnetic"}, "notes_on_the_results": {"notes": ["The remaining notes are on the crystal's structure and ground state.", "The crystal holds O₂ or O₃ units that are hardly reduced. They gain from oxygen's fitted energy without having reacted, so it looks more stable than it is."]}, "run_times": {"this_property": ["Our DFT code, r²SCAN+U single point with Bader charges (16 atoms, 420 k-points, spin-polarised): 69 s on 16 vCPUs (AMD EPYC)."]}}